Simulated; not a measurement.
{"formula": "Sc5TiIn2", "space_group": "Amm2", "property": "relaxed structure and formation energy", "method": {"name": "r²SCAN", "program": "dft", "known_error": "On alloys and other crystals with few anions or none in our tests, it missed measured formation enthalpies by 0.05 eV per atom and volumes by 1.5% on average. Its competing phases and elements may have used any of our builds. Put on one zero, their energies agreed within 0.13 meV per atom in nine of ten, but about one magnetic run in fifty ended in another state."}, "notes": ["A learned potential took the relaxation's first steps, and DFT finished it. No distortion of lower symmetry was looked for, except any that an order of spins or orbitals brings, so the crystal may be unstable against one.", "The hull is built from a list of measured and predicted phases of these elements, in the same method. Most of those were relaxed by a learned potential and then loosely by DFT, which in a few left the potential's cell as it was.", "In our tests the cohesive energies of 22 transition metals missed by 0.4 eV per atom on average, and a compound carries its elements' errors in proportion.", "The states at the Fermi level are averaged over about 0.1 eV.", "A label such as Sc1 counts that element's sites, in the structure's order.", "The formation energy is relative to hcp Sc (ferromagnetic in r²SCAN, unlike the real metal; the moments lower that metal by about 40 meV per Sc atom), ω-Ti (lower in r²SCAN than its usual form) and tetragonal In.", "Our list of phases has no other structure of this formula, so none was compared.", "r²SCAN can give a metal moments that are too large, or that the real one lacks, and can choose the wrong order."], "structure": {"cell": {"a": 5.129, "b": 6.414, "c": 10.872}, "sites": [["Sc", "2a", 0, 0, 0], ["Sc", "4d", 0, 0.2507, 0.2546], ["Sc", "4e", 0.5, 0.2444, 0.5777], ["Ti", "2b", 0.5, 0, 0.3263], ["In", "2a", 0, 0, 0.5001], ["In", "2b", 0.5, 0, 0.8315]], "relaxed_in": "r²SCAN", "before_relaxation": {"source": "a calculated one from the Open Quantum Materials Database", "space_group": "Amm2", "cell": {"a": 5.138, "b": 6.373, "c": 10.871}, "sites": [["Sc", "2a", 0, 0, 0], ["Sc", "4d", 0, 0.2473, 0.2553], ["Sc", "4e", 0.5, 0.2457, 0.5803], ["Ti", "2b", 0.5, 0, 0.3291], ["In", "2a", 0, 0, 0.5008], ["In", "2b", 0.5, 0, 0.833]]}}, "values": {"formation_energy_eV_per_atom": -0.352, "energy_above_hull_meV_per_atom": 17, "cohesive_energy_eV_per_atom": 4.05, "band_gap_eV": 0.0, "states_at_fermi_level_per_eV_per_atom": 0.44, "unenhanced_sommerfeld_coefficient_mJ_per_K2_per_mol_of_atoms": 1.03, "density_g_per_cm3": 4.66, "volume_Å3_per_atom": 22.35, "magnetic_order": "ferromagnetic", "kind_of_order_is_decided_in_this_method": true, "net_moment_μB_per_formula_unit": 4.61, "dimensions_of_bonding": 3, "is_polar": true, "nearest_neighbours_Å": {"Sc–Sc": 3.11, "Sc–In": 3.12, "Sc–Ti": 3.13}, "neighbours": {"Sc1": "8 Sc (2 at 3.11, 4 at 3.16 and 2 at 3.20 Å) and 4 In (2 at 3.15 and 2 at 3.21 Å) [anticuboctahedron]", "Sc2": "6 Sc at 3.11 to 3.22 Å, 4 In (1 at 3.12, 2 at 3.14 and 1 at 3.20 Å) and 2 Ti at 3.13 Å [anticuboctahedron]", "Sc3": "4 In (2 at 3.12, 1 at 3.14 and 1 at 3.17 Å), 6 Sc at 3.14 to 3.28 Å and 2 Ti at 3.15 and 3.16 Å [anticuboctahedron]", "Ti": "8 Sc (4 at 3.13, 2 at 3.15 and 2 at 3.16 Å) and 4 In (2 at 3.19 and 2 at 3.21 Å) [anticuboctahedron]", "In1": "10 Sc (6 at 3.12, 2 at 3.20 and 2 at 3.21 Å) and 2 Ti at 3.19 Å [anticuboctahedron]", "In2": "10 Sc (6 at 3.14, 2 at 3.15 and 2 at 3.17 Å) and 2 Ti at 3.21 Å [anticuboctahedron]"}, "lowest_mixture_of_other_formulas": [{"formula": "Sc3In", "space_group": "P6_3/mmc", "share_of_atoms": 0.5, "formation_energy_eV_per_atom": -0.382, "structure_is_from": "the Materials Project"}, {"formula": "Sc2In", "space_group": "P6_3/mmc", "share_of_atoms": 0.375, "formation_energy_eV_per_atom": -0.477, "structure_is_from": "the Materials Project"}, {"formula": "Ti", "share_of_atoms": 0.125}], "energy_above_that_mixture_meV_per_atom": 17}, "run_times": {"relaxation_and_ground_state": ["The learned potential PET-MAD, first guess at the structure, which DFT may not use (8 atoms): 14 s on 4 vCPUs (AMD EPYC).", "r²SCAN single point, 7 runs (8 atoms): from 12 s (240 k-points, light settings) to 34 s (288 k-points, spin-polarised, light settings) on 4 vCPUs (AMD EPYC), summing to 3.1 min.", "r²SCAN single point, 9 runs (spin-polarised): from 11 s (8 atoms, 384 k-points, light settings) to 2.8 min (32 atoms, 96 k-points, light settings) on 16 vCPUs (AMD EPYC), summing to 6.9 min.", "r²SCAN relaxation, 2 runs (spin-polarised): 20 s (8 atoms, 216 k-points, 4 steps) and 38 s (16 atoms, 108 k-points, 5 steps) on 16 vCPUs (AMD EPYC).", "r²SCAN single point with band energies (8 atoms, 504 k-points, bands at 211 k-points, spin-polarised): 35 s on 16 vCPUs (AMD EPYC).", "Together these used 2.5 vCPU-hours."]}}